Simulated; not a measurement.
{"formula": "SrTiO3", "space_group": "R-3c", "property": "point defect", "of": {"defect": "Sr vacancy"}, "method": {"name": "r²SCAN supercell at one k-point, searched from several starting structures in PBEsol, corrected for its size, and set against HSE06's band edges", "program": "VASP 6.6.1, with our DFT code for the band edges and the permittivity, and pydefect 0.10.1 for the correction", "known_error": "This sort of defect wasn't checked systematically, but donors' levels deeper than 0.1 eV were 0.4 eV from measured ones on average, and anion vacancies' 0.6 eV; formation energies were 0.5 eV off for Schottky and Frenkel pairs, nearly all in halides, and a like calculation of neutral oxygen vacancies was 0.8 eV off."}, "notes": ["Charges from +2 to −2 were calculated, in a supercell of 60 atoms whose images lie 9.6 Å apart. There, at one mean-value k-point, away from Γ, VASP relaxed 36 defect structures with PBEsol, and then, with r²SCAN, the best at each charge that the defect held. A relaxation stops, often at its first step in the second functional, once it is predicted to gain under 4 meV more in the first or 8 meV in the second, and that gain is counted. One that runs out of steps may have up to 50 meV left. The size correction (after Kumagai and Oba) uses a static permittivity taken as over 200. In our DFT code's perturbation theory with r²SCAN a polar vibration is imaginary, at 92i cm⁻¹, so the crystal has no static permittivity of its own, and that vibration is taken as real and very soft.", "At a charge of 0 or above, the vacancy's holes can bond the anions around it in many ways. So further starting structures brought those anions together, or moved one towards the empty site. The most promising new structures, if any, were also relaxed in r²SCAN, and count where it finds them clearly lower. A still lower one isn't ruled out.", "Only the nearest neighbours are listed, so longer bonds may be left out. In such a compound of Ti, HSE06's gap may be too wide as well as too narrow, and the levels' depths err with it. The edges' error also passes into the formation energies of charged states, and of those with a shallow or localised carrier.", "The remaining notes are on the crystal's structure and ground state.", "The gap in r²SCAN is typically 20 to 30% too narrow, by our tests."], "caution": "Some of these results are doubtful; see the notes after them.", "structure": {"cell": {"a": 5.526, "c": 13.518}, "sites": [["Sr", "6a", 0, 0, 0.25], ["Ti", "6b", 0, 0, 0], ["O", "18e", 0.4815, 0, 0.25]], "relaxed_in": "r²SCAN", "starting_structure": "a calculated one from the Open Quantum Materials Database"}, "values": {"host_band_gap_eV": 3.4, "stable_charges": [2, -2], "further_charges_may_be_stable": true, "transition_levels": [{"charges": "+2/-2", "above_valence_band_eV": 0.52, "below_conduction_band_eV": 2.88}], "formation_energy_with_fermi_level_at_valence_band_top_eV": {"+2": 2.53, "+1": 3.1, "0": 3.9, "-2": 4.61}, "formation_energy_with_fermi_level_in_mid_gap_eV": 1.21, "growth_for_these_energies": {"favours_the_defect": "most", "chemical_potentials_from_elements_at_0_K_eV": {"Sr": -6.19}, "in_equilibrium_with": ["O₂ gas at 1000 K and 1 bar", "solid TiO₂ from the Materials Project"]}, "opposite_growth": {"chemical_potentials_from_elements_at_0_K_eV": {"Sr": -0.82}, "in_equilibrium_with": ["solid Sr₄Ti₃O₁₀ from the Materials Project", "solid Ti₂O from the Materials Project"], "adds_to_formation_energy_eV": 5.37}}, "ground_state": {"method": "r²SCAN", "program": "our DFT code", "energy_above_hull_meV_per_atom": 0, "magnetic_order": "none"}, "notes_on_the_results": {"notes": ["By its imaginary polar vibration the perfect crystal would distort at 0 K, and these numbers are for the undistorted form.", "Aligned by the mean electrostatic potential, HSE06's valence-band top lies 0.70 eV below r²SCAN's, and its conduction-band bottom 0.40 eV above r²SCAN's, whose gap is 2.31 eV with the supercell's settings. Unless it is said below, a deep level stays put while those edges move, so its depth changes by that edge's shift.", "The level (+2/−2) takes more than one electron at once (negative U), and there the charge +1 lies 0.05 eV higher, 0 lies 0.33 eV higher and −1 lies 0.31 eV higher with its hole self-trapped (and its self-interaction taken out).", "At a charge of −2, its 12 nearest O (at first 2.66 to 2.87 Å away) move about 0.1 Å outwards. At a charge of +2, one O atom nearby moves 1.9 Å towards the site, and then has 2 O at 1.48 Å.", "At a charge of 0 it or the atoms near it can rearrange, but the best such structure that was found misses being stable by 0.33 eV where it comes nearest: one O atom nearby moves 1.3 Å, and then has 1 O at 1.49 Å.", "At a charge of +2 the defect can capture an electron from the conduction-band bottom, which frees 2.83 eV. Its luminescence isn't settled, since with the atoms held the charge of +1 didn't stay on the defect, so these numbers are only for information. The atoms then rearrange, by 9.8 amu^½ Å in mass-weighted distance, and give 3.11 eV to phonons, which is more than that, so it gives off no light. Of that relaxation, 0.22 eV is the correction for the cell's size, mostly for the ions' polarisation beyond it. The motion and its forces are only those within the cell. An atom moves by 1.5 Å or more, so that distance is too long if a like site lies nearer. By the forces that set off that motion, the phonons' mean energy is 18 meV, and so the Huang–Rhys factor is 176. The two states' parabolas cross 0.01 eV up, which is the classical barrier to capture without light. Any error in HSE06's gap passes into these energies. This capture is at the level (+2/+1), 0.57 eV above the valence-band top and 2.83 eV below the conduction-band bottom. That isn't among the levels above, since the state at a charge of +1 misses being stable by 0.05 eV where it comes nearest. In that state, with one unpaired electron and 76% of the atoms' spin on two O, one O atom nearby moves 1.4 Å, and then has 1 O at 1.35 Å.", "With the Fermi level at the valence-band top, the formation energy is 4.40 eV at a charge of −1. By these runs that charge is never stable.", "O₂ is taken as no richer than at 1000 K and 1 bar, and all else is at 0 K. With the Fermi level less than 1.10 eV below the conduction-band bottom its energy is below zero, so it would form until it had pushed the Fermi level back."]}, "run_times": {"this_property": ["Our DFT code, r²SCAN single point, 2 runs (10 atoms): 6 s (4×4×4 k-mesh) and 6 s (7×7×7 k-mesh) on 4 vCPUs (AMD EPYC).", "Our DFT code, HSE06 single point (10 atoms, 4×4×4 k-mesh): 10 s on 16 vCPUs (AMD EPYC).", "Our DFT code, r²SCAN single point with band energies (10 atoms, 243 k-points, bands at 4 k-points): 7 s on 4 vCPUs (AMD EPYC).", "Our DFT code, r²SCAN DFPT Γ-point phonons, permittivity and Born charges with their ground state (10 atoms, 5×5×5 k-mesh, further k-points of its own for the field's response): 19 s on 16 vCPUs (AMD EPYC).", "pydefect, finite-size charge corrections, 44 runs: 2 to 5 s each on 4 vCPUs, summing to 2.2 min.", "Its runs, timed or not, include those on the perfect crystal, and any on an element, but not those behind its hull of competing phases."]}}